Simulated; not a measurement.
{"formula": "Si2SeS3", "space_group": "Cm", "property": "quasiparticle band gap", "method": {"name": "G₀W₀ from r²SCAN, without phonons or spin–orbit coupling, but for the values that name the coupling", "program": "dft", "known_error": "In our tests on 44 semiconductors without heavy atoms, none an oxide, G₀W₀ from r²SCAN missed the measured band gap by 0.15 eV on average, and was more often too wide."}, "notes": ["For the gap with spin–orbit coupling, each band edge is moved as the coupling moves it in r²SCAN.", "Excitons absorb light below this gap: by some tens of meV in a covalent semiconductor, by up to several tenths of an eV in an oxide, and by 1 to 4 eV where molecular ions or separate groups, such as NO₂⁻ or VO₄³⁻, hold them.", "The DFT code gives the quasiparticle levels, and our own scripts extrapolate them in plane waves and k-points and interpolate them onto a denser mesh of k-points.", "Coordinates of k are in the reciprocal axes of the conventional cell."], "caution": "Some of these results are doubtful; see the notes after them.", "values": {"band_gap_eV": 4.51, "gap_type": "indirect", "valence_top_at": "near k = (0.48, 0, −0.55)", "conduction_bottom_at": "near k = (1, 0.2, 0)", "least_direct_gap_eV": 4.85, "least_direct_gap_at": "zone-boundary point k = (1, 0, 0)", "numerical_error_eV": 0.07, "quasiparticle_weight_at_valence_top": 0.78, "quasiparticle_weight_at_conduction_bottom": 0.81, "gap_between_the_same_states_in_r²SCAN_eV": 2.84, "gap_between_the_same_states_with_bare_exchange_eV": 9.8, "band_gap_with_spin_orbit_eV": 4.51, "least_direct_gap_with_spin_orbit_eV": 4.85}, "structure": {"cell": {"a": 11.173, "b": 5.597, "c": 5.618, "beta": 119.97}, "sites": [["Si", "4b", 0, 0.2472, 0], ["Se", "2a", 0.3722, 0, 0.6461], ["S", "2a", 0.1181, 0, 0.9115], ["S", "2a", 0.6164, 0, 0.3186], ["S", "2a", 0.8865, 0, 0.1012]], "relaxed_in": "r²SCAN+rVV10", "starting_structure": "a calculated one from the Open Quantum Materials Database"}, "ground_state": {"method": "r²SCAN+rVV10", "program": "dft", "energy_above_hull_meV_per_atom": 13, "band_gap_eV": 2.79, "magnetic_order": "none"}, "notes_on_the_results": {"notes": ["Those differ slightly, which adds to the error of any difference between the runs, and can by itself fail a check.", "G₀W₀ starts from r²SCAN without rVV10, whose gap on this structure is 2.82 eV.", "On 48 k-points, with the screening and the empty bands cut off at 100 eV, G₀W₀'s gap is an unconverged 4.34 eV. Extrapolating the mesh, from 16 and 48 points, changes that by +0.01 eV. Extrapolating the basis, by runs with harder PAW files and cutoffs of up to 260 eV on a coarser mesh, and by a remainder that is fitted to higher cutoffs in small cells, changes it by +0.16 eV. An edge lies between the mesh's points, where the correction is interpolated. The numerical error is about ±0.07 eV, mostly from the basis.", "Spin–orbit coupling changes r²SCAN's gap by under 0.02 eV."]}, "run_times": {"this_property": ["G₀W₀@r²SCAN quasiparticle energies with their ground state, 3 runs (6 atoms, 367 bands, 100 eV screening cutoff): from 8 s (4 k-points) to 48 s (48 k-points) on 4 vCPUs (AMD EPYC), summing to 71 s.", "G₀W₀@r²SCAN quasiparticle energies with their ground state, 3 runs (6 atoms, 4 k-points): from 29 s (393 bands, 105 eV screening cutoff) to 4.4 min (1,470 bands, 260 eV screening cutoff) on 4 vCPUs (AMD EPYC), summing to 6.2 min.", "r²SCAN+rVV10 single point with band energies, 2 runs (6 atoms, 4×4×4 k-mesh): 6 s (bands at 16 k-points) and 7 s (bands at 4 k-points) on 4 vCPUs (AMD EPYC).", "r²SCAN single point, 2 runs (6 atoms): 8 s (4×4×4 k-mesh) and 14 s (245 k-points) on 4 vCPUs (AMD EPYC).", "r²SCAN single point with band energies, 3 runs (6 atoms, 4×4×4 k-mesh): from 8 s (bands at 10 k-points) to 18 s (bands at 132 k-points) on 4 vCPUs (AMD EPYC), summing to 36 s.", "r²SCAN+SOC single point with band energies (6 atoms, 4×4×4 k-mesh, with a search for the band edges over many further k-points): 9 s on 16 vCPUs (AMD EPYC).", "r²SCAN single point with band energies (6 atoms, 4×4×4 k-mesh, bands at 3 k-points): 7 s on 4 vCPUs (AMD EPYC).", "Together these used 37 vCPU-minutes."]}}